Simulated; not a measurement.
{"material": "P-6m2 TaN(11-20) on Pm-3m FeNi₃(111)", "family": "joints between two conductors", "design": {"substrate": "FeNi3", "film": "TaN P-6m2", "fit": 1}, "method": "One abrupt interface between two stoichiometric slabs in vacuum, at 0 K, with the film strained to the substrate. Indices are on the axes of each space group's standard setting. Each crystal was relaxed beforehand in r²SCAN+rVV10 in VASP. The learned potential PET-MAD ranked its faces and endings, and with D3 chose the arrangement, and but for magnetic metals and some other magnets set the film's thinning and inner displacements and each slab's far face, which DFT holds as they are. r²SCAN+rVV10 in our DFT code (PAW, 480 eV, dipole correction) relaxed up to 6 Å on each side of the interface, and the same atoms of each slab alone, for up to three pairs of endings. The values are those of the pair with the highest work of separation less the cost of its two cuts, which is the potential's less what the bare slabs gain in DFT.", "check_against_measurements": {"summary": "The works were compared with published values for 30 pairs. The 6 pairs of solid elements, whose values rest on estimated surface energies, were 0.27 J/m² off (root mean square), but the 24 of a metal on a carbide, nitride or boride, mostly measured as liquid drops and then raised by 28% (the median by which the solid metals' calculated surface energies exceed their liquids' measured surface tensions), were 1.3 J/m² too high on average, and their differences hardly beat predicting none (1.15 against 1.26 J/m²). The work functions of 41 faces, nearly all of elements, were 0.31 eV off, and 0.11 eV too low on average. Works between other compounds, and the distance, are unchecked. About a fifth of the library was added after this comparison: most of its magnets, ordered alloys and semimetals, every crystal of over 24 atoms, and those with Pr, Nd or a noble gas.", "properties": {"work of separation": {"bar": "missed, with an error in a change of 1.18 J/m², against a bar of 0.45 and 1.44 for predicting no change", "least_change_taken_as_resolved": "1.45 J/m²"}, "contact potential": {"bar": "missed, with an error in a change of 0.41 eV, against a bar of 0.30 and 0.82 for predicting no change", "least_change_taken_as_resolved": "0.45 eV"}}}, "warnings": ["Nothing tests how far the two crystals would react in time, or whether this interface could be grown. Other faces, endings or oxygen contents can give very different values."], "substrate": {"formula": "FeNi3", "space_group": "Pm-3m", "lattice_lengths_A": [3.505, 3.505, 3.505], "face": "(111)", "cells_in_the_ending": 1, "outer_planes_before_relaxing": "FeNi₃, FeNi₃ at 2.0 Å", "on_the_relaxed_bare_face": "each element's outermost atom lies at a depth of 0.0 Å for Fe and 0.0 Å for Ni", "bare_work_function_eV": 5.14}, "film": {"formula": "TaN", "space_group": "P-6m2", "lattice_lengths_A": [2.931, 2.931, 2.881], "face": "(11-20)", "cells_in_the_ending": 1, "outer_planes_before_relaxing": "TaN, TaN at 1.5 Å, TaN at 2.9 Å", "on_the_relaxed_bare_face": "each element's outermost atom lies at a depth of 0.0 Å for Ta and 0.1 Å for N", "note": "The lattice lengths are the unstrained crystal's, and the bare levels the strained film's.", "bare_work_function_eV": 4.62}, "fit": "3 cells of TaN(11-20) on 2 of FeNi₃(111), with [1-100] along [10-1], in 42.5 Å² and 96 atoms; the film is strained by −0.7% and −2.4% in the plane and +0.9% along its normal", "values": {"work_of_separation_J_per_m2": 3.85, "shortest_distance_across_A": 1.93, "contact_potential_eV": -0.52}, "standard_errors": {}, "definitions": {"work_of_separation_J_per_m2": "The energy to part the interface into two relaxed slabs, with the film still strained.", "shortest_distance_across_A": "The shortest distance between an atom of the substrate and one of the film.", "contact_potential_eV": "The film's work function less the substrate's, on the bare faces that join."}, "search": ["the learned potential PET-MAD, with D3's dispersion, relaxed 32 placings, and has a work of separation of 4.08 J/m² for this one", "FeNi₃ ends, before relaxing and in one cell of its face, in FeNi₃, FeNi₃ at 2.0 Å", "TaN ends, before relaxing and in one cell of its face, in TaN, TaN at 1.5 Å, TaN at 2.9 Å", "the potential has no spin, and was given Cr in place of Fe", "in the search, ferromagnetic FeNi₃ kept its bulk's structure throughout"], "other_endings": [], "bonding": "shortest distance across 1.93 Å (N–Ni, the film's atom first); contacts within 1.17 times their covalent radii and 0.7 Å of both atoms' shortest: N–Ni 2.4 per nm² at 1.93 Å, N–Fe 2.4 per nm² at 2.11 Å, Ta–Ni 16.5 per nm² at 2.39–2.94 Å, Ta–Fe 2.4 per nm² at 2.52 Å", "structure": {"cell_A": [[4.956, 0.0, 0.0], [0.0, 8.584, 0.0], [0.0, 0.0, 35.84]], "symbols": "Fe Ni Ni Ni Fe Ni Ni Ni Fe Ni Ni Ni Fe Ni Ni Ni Fe Ni Ni Ni Fe Ni Ni Ni Fe Ni Ni Ni Fe Ni Ni Ni Fe Ni Ni Ni Fe Ni Ni Ni Fe Ni Ni Ni Fe Ni Ni Ni Ta N Ta N Ta N Ta N Ta N Ta N Ta N Ta N Ta N Ta N Ta N Ta N Ta N Ta N Ta N Ta N Ta N Ta N Ta N Ta N Ta N Ta N Ta N Ta N", "substrate_atoms": 48, "positions_from_the_learned_potential_A": [[2.48, 1.43, 6.66], [3.72, 3.58, 6.66], [4.96, 1.43, 6.66], [1.24, 3.58, 6.66], [0.0, 2.86, 8.68], [3.72, 0.72, 8.68], [2.48, 2.86, 8.68], [1.24, 0.72, 8.68], [0.0, 0.0, 10.7], [1.24, 2.15, 10.7], [2.48, -0.0, 10.7], [3.72, 2.15, 10.7], [2.48, 1.43, 12.73], [3.72, 3.58, 12.73], [4.96, 1.43, 12.73], [1.24, 3.58, 12.73], [0.0, 2.86, 14.75], [3.72, 0.72, 14.75], [2.48, 2.86, 14.75], [1.24, 0.72, 14.75], [0.0, 0.0, 16.78], [1.24, 2.15, 16.78], [0.0, 4.29, 16.78], [3.72, 2.15, 16.78], [4.96, 5.72, 6.66], [1.24, 7.87, 6.66], [2.48, 5.72, 6.66], [3.72, 7.87, 6.66], [2.48, 7.15, 8.68], [1.24, 5.01, 8.68], [0.0, 7.15, 8.68], [3.72, 5.01, 8.68], [2.48, 4.29, 10.7], [3.72, 6.44, 10.7], [0.0, 4.29, 10.7], [1.24, 6.44, 10.7], [0.0, 5.72, 12.73], [1.24, 7.87, 12.73], [2.48, 5.72, 12.73], [3.72, 7.87, 12.73], [2.48, 7.15, 14.75], [1.24, 5.01, 14.75], [4.96, 7.15, 14.75], [3.72, 5.01, 14.75], [2.48, 4.29, 16.78], [3.72, 6.44, 16.78], [2.48, -0.0, 16.78], [1.24, 6.44, 16.78], [4.02, 7.46, 29.18], [2.55, 0.31, 29.12], [1.67, 7.46, 27.82], [4.95, 0.3, 27.8], [4.13, 7.46, 26.3], [2.47, 0.3, 26.29], [1.65, 7.46, 24.84], [0.0, 0.3, 24.83], [4.13, 7.46, 23.35], [2.48, 0.3, 23.36], [1.65, 7.46, 21.89], [4.95, 0.3, 21.9], [4.14, 7.46, 20.38], [2.48, 0.3, 20.4], [1.59, 7.48, 18.95], [0.05, 0.28, 19.02], [4.02, 1.74, 29.18], [2.55, 3.17, 29.12], [1.67, 1.74, 27.82], [4.95, 3.16, 27.8], [4.13, 1.74, 26.3], [2.47, 3.17, 26.29], [1.65, 1.74, 24.84], [0.0, 3.17, 24.83], [4.13, 1.73, 23.35], [2.48, 3.16, 23.36], [1.65, 1.73, 21.89], [4.95, 3.16, 21.92], [4.13, 1.73, 20.39], [2.46, 3.17, 20.4], [1.57, 1.73, 18.98], [0.03, 3.17, 19.14], [4.02, 4.6, 29.18], [2.55, 6.03, 29.12], [1.67, 4.6, 27.82], [4.95, 6.03, 27.8], [4.13, 4.6, 26.3], [2.47, 6.03, 26.29], [1.65, 4.6, 24.84], [0.0, 6.03, 24.83], [4.13, 4.6, 23.36], [2.48, 6.03, 23.36], [1.65, 4.6, 21.9], [4.95, 6.03, 21.91], [4.11, 4.6, 20.41], [2.46, 6.03, 20.38], [1.52, 4.6, 18.97], [0.01, 6.04, 19.08]], "relaxed_positions_A": [[2.48, 1.43, 6.66], [3.72, 3.58, 6.66], [4.96, 1.43, 6.66], [1.24, 3.58, 6.66], [0.0, 2.86, 8.68], [3.72, 0.72, 8.68], [2.48, 2.86, 8.68], [1.24, 0.72, 8.68], [0.0, 0.0, 10.7], [1.24, 2.15, 10.7], [2.48, 0.0, 10.7], [3.72, 2.15, 10.7], [2.49, 1.41, 12.73], [3.73, 3.58, 12.7], [4.96, 1.42, 12.72], [1.24, 3.57, 12.71], [-0.02, 2.84, 14.73], [3.74, 0.69, 14.81], [2.52, 2.84, 14.66], [1.25, 0.66, 14.73], [-0.09, 0.03, 16.95], [1.29, 2.15, 16.55], [0.0, 4.2, 16.81], [3.69, 2.14, 16.85], [4.96, 5.72, 6.66], [1.24, 7.87, 6.66], [2.48, 5.72, 6.66], [3.72, 7.87, 6.66], [2.48, 7.15, 8.68], [1.24, 5.01, 8.68], [0.0, 7.15, 8.68], [3.72, 5.01, 8.68], [2.48, 4.29, 10.7], [3.72, 6.44, 10.7], [0.0, 4.29, 10.7], [1.24, 6.44, 10.7], [0.01, 5.74, 12.73], [1.25, 7.85, 12.75], [2.49, 5.72, 12.74], [3.73, 7.86, 12.76], [2.54, 7.11, 14.84], [1.23, 4.97, 14.71], [4.98, 7.14, 14.83], [3.76, 5.0, 14.74], [2.54, 4.28, 16.64], [3.77, 6.31, 17.55], [2.43, 0.01, 16.81], [1.31, 6.36, 16.73], [3.99, 7.49, 29.16], [2.51, 0.34, 29.1], [1.63, 7.49, 27.79], [4.92, 0.33, 27.78], [4.1, 7.49, 26.28], [2.44, 0.33, 26.26], [1.62, 7.49, 24.81], [-0.03, 0.33, 24.81], [4.1, 7.49, 23.33], [2.45, 0.34, 23.33], [1.62, 7.49, 21.87], [4.92, 0.34, 21.85], [4.11, 7.49, 20.36], [2.47, 0.34, 20.36], [1.59, 7.49, 18.95], [0.07, 0.33, 19.03], [3.99, 1.77, 29.16], [2.51, 3.2, 29.1], [1.63, 1.77, 27.79], [4.92, 3.2, 27.78], [4.1, 1.77, 26.28], [2.44, 3.2, 26.26], [1.62, 1.77, 24.81], [-0.03, 3.2, 24.81], [4.1, 1.77, 23.32], [2.44, 3.19, 23.33], [1.63, 1.77, 21.84], [4.91, 3.2, 21.85], [4.12, 1.78, 20.31], [2.46, 3.2, 20.35], [1.59, 1.76, 18.88], [0.05, 3.23, 19.0], [3.99, 4.63, 29.16], [2.51, 6.06, 29.1], [1.63, 4.63, 27.79], [4.92, 6.06, 27.78], [4.1, 4.63, 26.28], [2.44, 6.06, 26.26], [1.62, 4.63, 24.81], [-0.03, 6.06, 24.81], [4.1, 4.63, 23.33], [2.44, 6.06, 23.34], [1.62, 4.63, 21.86], [4.91, 6.06, 21.86], [4.1, 4.63, 20.35], [2.44, 6.06, 20.4], [1.56, 4.65, 18.93], [0.0, 6.08, 19.05]], "largest_force_eV_per_A": 0.065}, "run_times": ["structure search with the learned potential PET-MAD and D3 (96 atoms): 111 s on 16 vCPUs (AMD EPYC).", "r²SCAN+rVV10 relaxation of a slab in our DFT code, 3 runs (48 to 96 atoms): 69 to 1,899 s each on 16 vCPUs (Intel Xeon).", "r²SCAN+rVV10 single point of a slab in our DFT code, 3 runs (48 to 96 atoms): 33 to 2,176 s each on 16 vCPUs (AMD EPYC, Intel Xeon)."]}